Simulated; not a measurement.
{"formula": "GaBrF", "space_group": "P-1", "property": "refractive index and optical absorption", "method": {"name": "r²SCAN+rVV10 by independent particles, moved to HSE06's gap, without excitons, local fields, phonons or spin–orbit coupling", "program": "dft", "known_error": "In our tests on 54 crystals with direct gaps over 1.2 eV, it missed the refractive index measured below the gap by 3% on average, while Abbe numbers were about a quarter too high, and absorption near the edge was often only half the measured."}, "notes": ["Local fields would lower the index and the absorption most for light polarised perpendicular to its layers. In our tests on four layered semiconductors, that index less the one within the layers was 0.2 to 0.6 too high, so a large birefringence may be half the real one, and a small one many times too small or of the wrong sign.", "The onsets rest on HSE06's gap, which is too narrow in such halides, and leave out excitons, which lower a real edge and so take back part of that error. In our tests on five, that gap lay from 1.5 eV under the measured edge of absorption to 0.3 above it.", "Coordinates of k are in the reciprocal axes of the conventional cell.", "The remaining notes are on the crystal's structure and ground state.", "The gap of a halide in r²SCAN+rVV10 is typically 25 to 35% too narrow, by our tests."], "values": {"refractive_index_at_long_wavelengths": 1.93, "electronic_permittivity": 3.73, "refractive_index_at_589_nm": 1.99, "refractive_index_at_589_nm_by_polarisation": {"at 27° from a": 1.77, "at 48° from c": 1.98, "at 17° from b": 2.2}, "birefringence_at_long_wavelengths": 0.369, "birefringence_at_589_nm": 0.432, "abbe_number": 21, "onset_of_direct_absorption_at_1_per_μm_eV": 4.51, "onset_above_band_gap_eV": 0.15, "onset_of_direct_absorption_at_10_per_μm_eV": 4.63, "direct_absorption_at_589_nm_per_μm": 0, "efficiency_of_an_ideal_solar_cell_0.5_μm_thick_by_direct_absorption_percent": 0.0}, "structure": {"cell": {"a": 4.646, "b": 5.468, "c": 5.987, "alpha": 62.26, "beta": 79.29, "gamma": 71.84}, "sites": [["Ga", "2i", 0.1601, 0.1213, 0.0251], ["Br", "2i", 0.1548, 0.323, 0.3007], ["F", "2i", 0.491, 0.2097, 0.7974]], "relaxed_in": "r²SCAN+rVV10", "starting_structure": "a calculated one from the Alexandria database"}, "ground_state": {"method": "r²SCAN+rVV10", "program": "dft", "energy_above_hull_meV_per_atom": 61, "magnetic_order": "none"}, "notes_on_the_results": {"notes": ["Every transition is moved up by 0.66 eV, which makes the least direct gap 4.51 eV, as in HSE06. The band gap in HSE06 is 4.37 eV, and without phonons nothing is absorbed between the two.", "The transition across r²SCAN+rVV10's least direct gap, at the zone-boundary point k = (0.5, 0.5, 0), is allowed: its Kane energy 2|p|²/m is 2.58 eV, as a mean over polarisations.", "Some polarisation reaches 1 per μm at 4.51 eV, and at 5.08 eV all of them do, a spread of 0.57 eV. The first polarisation lies at 11° from b and the last at 41° from a, 86° apart.", "Up to 12 eV, the mean ε₂, smoothed by 0.1 eV, has peaks of 5.2 at 5.2 eV, 4.4 at 6.3 eV, 3.8 at 7.4 eV and 3.6 at 10.8 eV."]}, "run_times": {"this_property": ["HSE06 single point with band energies (6 atoms, 48 k-points, bands at 8 k-points): 6 s on 16 vCPUs (AMD EPYC).", "r²SCAN+rVV10 single point with independent-particle optics (6 atoms, 140 k-points, 52 bands, k·p interpolation between the k-points): 52 s on 4 vCPUs (Intel Xeon).", "r²SCAN+rVV10 single point with independent-particle optics (6 atoms, 140 k-points, 1 k-point for the optics, 14 empty bands): 26 s on 4 vCPUs (Intel Xeon).", "Together these used 6.8 vCPU-minutes."]}}